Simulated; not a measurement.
{"formula": "K2CoPt2O6", "space_group": "C2/m", "property": "Bader charges", "method": {"name": "r²SCAN+U (U = 2.3 eV on Co), with Bader's analysis of the density", "program": "our DFT code", "known_error": "In our tests on over 100 crystals, our DFT code's and VASP's mean charges of an element differed by 0.01 e in the median, and by about 0.3 e at most, in perchlorates, where our DFT code's match a calculation with all the electrons."}, "notes": ["A Bader charge is not an oxidation state: in a salt it's usually smaller, and in an alloy it also counts how the atoms share the space.", "Our own script averages the atoms' charges, and gives any maximum of the density on a bond between two like atoms of a non-metal or metalloid to those atoms.", "The values leave out spin–orbit coupling.", "The remaining notes are on the crystal's structure and ground state.", "In our tests on oxides, the gap in r²SCAN with a U missed measured ones by 0.5 eV on average, and was about as often too wide as too narrow.", "r²SCAN+U can choose the wrong magnetic order, or give one to a crystal that really has none."], "caution": "The crystal's structure or ground state is in some doubt; see the notes after the results.", "structure": {"cell": {"a": 5.405, "b": 9.417, "c": 6.237, "beta": 106.33}, "sites": [["K", "4g", 0, 0.1645, 0], ["Co", "2c", 0, 0, 0.5], ["Pt", "4h", 0, 0.334, 0.5], ["O", "4i", 0.2889, 0, 0.3323], ["O", "8j", 0.2247, 0.1719, 0.6665]], "relaxed_in": "r²SCAN+U (U = 2.3 eV on Co)", "starting_structure": "a calculated one from the Alexandria database"}, "values": {"mean_charges_e": {"K": 0.86, "Co": 1.37, "Pt": 1.53, "O": -1.02}, "mean_basin_volumes_Å3": {"K": 18.0, "Co": 9.5, "Pt": 13.3, "O": 12.8}}, "ground_state": {"method": "r²SCAN+U", "program": "our DFT code", "energy_above_hull_meV_per_atom": 0, "magnetic_order": "ferromagnetic", "kind_of_order_is_decided_in_this_method": false}, "notes_on_the_results": {"notes": ["The basins leave out 2% of the cell, where the density is under 0.001 electrons per bohr³.", "The remaining notes are on the crystal's structure and ground state.", "The magnetic order is undecided, since the lowest states are too close to rank with confidence."]}, "run_times": {"this_property": ["Our DFT code, r²SCAN+U single point with Bader charges (11 atoms, 240 k-points, spin-polarised): 17 s on 16 vCPUs (AMD EPYC)."]}}